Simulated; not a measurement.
{"formula": "Pa2TeCl8", "space_group": "C2/m", "property": "band gap", "method": {"name": "HSE06, without phonons or spin–orbit coupling, but for the values that name the coupling", "program": "dft", "known_error": "In our three tests on gaps that end in an empty f level, HSE06 without spin–orbit coupling lay 0 to 1.1 eV above the measured optical gap."}, "notes": ["The change that spin–orbit coupling makes to the gap is from HSE06 made self-consistent with it.", "Coordinates of k are in the reciprocal axes of the conventional cell.", "The remaining notes are on the crystal's structure and ground state.", "Few compounds of Pa have been made, so a missing competing phase is likelier than usual."], "caution": "The crystal's structure or ground state is in some doubt; see the notes after the results.", "structure": {"cell": {"a": 7.451, "b": 11.236, "c": 9.18, "beta": 98.57}, "sites": [["Pa", "4i", 0.1386, 0, 0.7189], ["Te", "2a", 0, 0, 0], ["Cl", "4i", 0.2054, 0, 0.4355], ["Cl", "4i", 0.4689, 0, 0.811], ["Cl", "8j", 0.1321, 0.2215, 0.7016]], "relaxed_in": "r²SCAN+rVV10", "starting_structure": "a calculated one from the Alexandria database"}, "values": {"band_gap_eV": 2.03, "gap_type": "indirect", "valence_top_at": "zone-boundary point k = (0, 1, 0.5)", "conduction_bottom_at": "zone-boundary point k = (0, 1, 0)", "least_direct_gap_eV": 2.06, "least_direct_gap_at": "zone-boundary point k = (0, 1, 0)", "band_gap_with_spin_orbit_eV": 1.66, "gap_type_with_spin_orbit": "indirect, but nearly direct", "least_direct_gap_with_spin_orbit_eV": 1.68}, "ground_state": {"method": "r²SCAN+rVV10", "program": "dft", "energy_above_hull_meV_per_atom": 162, "band_gap_eV": 1.33, "band_gap_with_spin_orbit_eV": 0.98, "magnetic_order": "none"}, "notes_on_the_results": {"notes": ["The remaining notes are on the crystal's structure and ground state.", "The crystal's relaxation moved far from the starting structure."]}, "run_times": {"this_property": ["HSE06 single point with band energies, 2 runs (11 atoms): 49 s (12 k-points, bands at 2 k-points) and 20 min (45 k-points, bands at 6 k-points) on 16 vCPUs (Intel Xeon).", "HSE06+SOC single point with band energies (11 atoms, 12 k-points, bands at 2 k-points): 7.3 min on 16 vCPUs (Intel Xeon).", "Together these used 7.4 vCPU-hours."]}}